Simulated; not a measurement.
{"material": "amorphous Ba₀.₇Nb₀.₃O₁.₄₅ on GaN", "family": "amorphous insulators on GaN and silicon carbide", "design": {"channel": "GaN", "host": "Ba", "guest": "Nb", "share": 0.3, "nitrogen": 0}, "what": "one periodic stack of amorphous Ba₀.₇Nb₀.₃O₁.₄₅ and GaN(0001), with two interfaces", "formula": "Ba28Ga120Nb12H18N120O67", "method": "Quenched from the melt with the learned potential PET-MAD, and partly relaxed in r²SCAN with the channel's inner planes held. The barriers use this stack's line-up, HSE06 edges for the channel, and dielectric-dependent PBE0 edges for the vibrating glass. The channel is two mirrored halves, whose backs are capped with hydrogen and face each other across a gap.", "check_against_measurements": {"summary": "Barriers for holes were compared with 18 photoemission values from three groups, mostly of simple oxides on GaN. A change of insulator within one group's values was 0.63 eV off, against 1.03 eV for predicting no change, but among the metal oxides alone it was hardly better than predicting no change. Barriers for electrons failed the same check (1.6 eV off, no better than no change), and oxynitrides, the interface's own dipole and the other properties are unchecked.", "properties": {"barrier for holes": {"bar": "missed, with an error in a change of 0.63 eV, where 0.5 was allowed and predicting no change gives 1.03", "least_change_taken_as_resolved": "0.65 eV"}}, "failed": {"barrier for electrons": "an error in a change of 1.63 eV, against a bar of 0.50 and 1.60 for predicting no change"}}, "known_limit": "Against 12 measured cases on GaN and SiC, ten of this method's conduction edges were within about 0.8 eV, as often high as low. MgO's was about 3 eV too low, and that of an oxide of Al and Ti 1.5 eV too high. So a change in the barrier for electrons between insulators was no better than predicting none.", "caveats": ["By our own rule, a cell is partly crystallised if its cations' strongest Bragg peak is over half a perfect crystal's. Glassy ones have 0.15 to 0.4 of it, and some lie between.", "The hybrid's gaps of these glasses can miss those of real films by about 2 eV either way. Silica's is 9.9 eV against a measured 8.9 (Afanas'ev and Stesmans, 2000), and MgO's barriers on GaN are 2.3 eV for holes and 0.1 for electrons, against a measured 1.2 and 2.8 (Supardan and colleagues, 2019)."], "quench_ps": 13.8, "partly_crystallised": false, "strongest_bragg_peak_of_the_cations": 0.255, "barriers_ev": {"electrons": 1.701, "holes": 0.221}, "r2scan_gap_at_one_k_point_ev": 1.92, "largest_force_left_ev_angstrom": 0.439, "structure_from_learned_potential": {"lattice_angstrom": [[9.567, 5.524, 0.0], [-9.567, 5.524, 0.0], [0.0, 0.0, 51.504]], "sites_fractional": [["Ga", 0.9983, 0.5018, 0.5447], ["Ga", 0.1746, 0.8452, 0.547], ["Ga", 0.9881, 0.9794, 0.5438], ["Ga", 0.1621, 0.3339, 0.5462], ["Ga", 0.3363, 0.668, 0.5479], ["Ga", 0.3321, 0.1666, 0.5441], ["Ga", 0.5072, 0.5008, 0.5476], ["Ga", 0.6653, 0.8306, 0.5467], ["Ga", 0.5007, 0.0014, 0.5454], ["Ga", 0.6688, 0.3394, 0.5346], ["Ga", 0.8402, 0.6916, 0.5443], ["Ga", 0.8392, 0.1658, 0.5448], ["N", 0.1688, 0.6702, 0.535], ["N", 0.3392, 0.0041, 0.5321], ["N", 0.1584, 0.1611, 0.5344], ["N", 0.3363, 0.4999, 0.5344], ["N", 0.4998, 0.8348, 0.533], ["N", 0.4979, 0.3334, 0.531], ["N", 0.6644, 0.6674, 0.5322], ["N", 0.8294, 0.997, 0.5321], ["N", 0.6707, 0.1697, 0.5332], ["N", 0.835, 0.5126, 0.5331], ["N", 0.0143, 0.8336, 0.5292], ["N", 0.9979, 0.3364, 0.5316], ["Ga", 0.1684, 0.6687, 0.4958], ["Ga", 0.3334, 0.9996, 0.4945], ["Ga", 0.1647, 0.1659, 0.4952], ["Ga", 0.3341, 0.5008, 0.4958], ["Ga", 0.4998, 0.8325, 0.4951], ["Ga", 0.4963, 0.3338, 0.4931], ["Ga", 0.6656, 0.6666, 0.4947], ["Ga", 0.8322, 0.9985, 0.4944], ["Ga", 0.6668, 0.1633, 0.4937], ["Ga", 0.8375, 0.5056, 0.4936], ["Ga", 0.0026, 0.8337, 0.493], ["Ga", 0.0002, 0.3337, 0.4943], ["N", 0.0, 0.5, 0.4819], ["N", 0.1667, 0.8333, 0.4819], ["N", 0.0, 0.0, 0.4819], ["N", 0.1667, 0.3333, 0.4819], ["N", 0.3333, 0.6667, 0.4819], ["N", 0.3333, 0.1667, 0.4819], ["N", 0.5, 0.5, 0.4819], ["N", 0.6667, 0.8333, 0.4819], ["N", 0.5, 0.0, 0.4819], ["N", 0.6667, 0.3333, 0.4819], ["N", 0.8333, 0.6667, 0.4819], ["N", 0.8333, 0.1667, 0.4819], ["Ga", 0.0, 0.5, 0.4439], ["Ga", 0.1667, 0.8333, 0.4439], ["Ga", 0.0, 0.0, 0.4439], ["Ga", 0.1667, 0.3333, 0.4439], ["Ga", 0.3333, 0.6667, 0.4439], ["Ga", 0.3333, 0.1667, 0.4439], ["Ga", 0.5, 0.5, 0.4439], ["Ga", 0.6667, 0.8333, 0.4439], ["Ga", 0.5, 0.0, 0.4439], ["Ga", 0.6667, 0.3333, 0.4439], ["Ga", 0.8333, 0.6667, 0.4439], ["Ga", 0.8333, 0.1667, 0.4439], ["N", 0.1667, 0.6667, 0.4315], ["N", 0.3333, 1.0, 0.4315], ["N", 0.1667, 0.1667, 0.4315], ["N", 0.3333, 0.5, 0.4315], ["N", 0.5, 0.8333, 0.4315], ["N", 0.5, 0.3333, 0.4315], ["N", 0.6667, 0.6667, 0.4315], ["N", 0.8333, 1.0, 0.4315], ["N", 0.6667, 0.1667, 0.4315], ["N", 0.8333, 0.5, 0.4315], ["N", 0.0, 0.8333, 0.4315], ["N", 1.0, 0.3333, 0.4315], ["Ga", 0.1667, 0.6667, 0.3935], ["Ga", 0.3333, 1.0, 0.3935], ["Ga", 0.1667, 0.1667, 0.3935], ["Ga", 0.3333, 0.5, 0.3935], ["Ga", 0.5, 0.8333, 0.3935], ["Ga", 0.5, 0.3333, 0.3935], ["Ga", 0.6667, 0.6667, 0.3935], ["Ga", 0.8333, 1.0, 0.3935], ["Ga", 0.6667, 0.1667, 0.3935], ["Ga", 0.8333, 0.5, 0.3935], ["Ga", 0.0, 0.8333, 0.3935], ["Ga", 1.0, 0.3333, 0.3935], ["N", 0.0, 0.5, 0.3811], ["N", 0.1667, 0.8333, 0.3811], ["N", 0.0, 0.0, 0.3811], ["N", 0.1667, 0.3333, 0.3811], ["N", 0.3333, 0.6667, 0.3811], ["N", 0.3333, 0.1667, 0.3811], ["N", 0.5, 0.5, 0.3811], ["N", 0.6667, 0.8333, 0.3811], ["N", 0.5, 0.0, 0.3811], ["N", 0.6667, 0.3333, 0.3811], ["N", 0.8333, 0.6667, 0.3811], ["N", 0.8333, 0.1667, 0.3811], ["Ga", 0.0, 0.5, 0.3431], ["Ga", 0.1667, 0.8333, 0.3431], ["Ga", 0.0, 0.0, 0.3431], ["Ga", 0.1667, 0.3333, 0.3431], ["Ga", 0.3333, 0.6667, 0.3431], ["Ga", 0.3333, 0.1667, 0.3431], ["Ga", 0.5, 0.5, 0.3431], ["Ga", 0.6667, 0.8333, 0.3431], ["Ga", 0.5, 0.0, 0.3431], ["Ga", 0.6667, 0.3333, 0.3431], ["Ga", 0.8333, 0.6667, 0.3431], ["Ga", 0.8333, 0.1667, 0.3431], ["N", 0.1667, 0.6667, 0.3306], ["N", 0.3333, 1.0, 0.3306], ["N", 0.1667, 0.1667, 0.3306], ["N", 0.3333, 0.5, 0.3306], ["N", 0.5, 0.8333, 0.3306], ["N", 0.5, 0.3333, 0.3306], ["N", 0.6667, 0.6667, 0.3306], ["N", 0.8333, 1.0, 0.3306], ["N", 0.6667, 0.1667, 0.3306], ["N", 0.8333, 0.5, 0.3306], ["N", 0.0, 0.8333, 0.3306], ["N", 1.0, 0.3333, 0.3306], ["H", 0.3333, 1.0, 0.3108], ["H", 0.1667, 0.1667, 0.3108], ["H", 0.3333, 0.5, 0.3108], ["H", 0.5, 0.8333, 0.3108], ["H", 0.6667, 0.6667, 0.3108], ["H", 0.6667, 0.1667, 0.3108], ["H", 0.8333, 0.5, 0.3108], ["H", 0.0, 0.8333, 0.3108], ["H", 1.0, 0.3333, 0.3108], ["Ga", 0.0004, 0.5177, 0.0016], ["Ga", 0.1465, 0.813, 0.9995], ["Ga", 0.0009, 0.0041, 0.9993], ["Ga", 0.1675, 0.3346, 0.9987], ["Ga", 0.3407, 0.6706, 0.9995], ["Ga", 0.3239, 0.1598, 0.9983], ["Ga", 0.5195, 0.4975, 0.0016], ["Ga", 0.6721, 0.8259, 0.998], ["Ga", 0.5106, 0.0014, 0.9965], ["Ga", 0.6616, 0.347, 0.0021], ["Ga", 0.8324, 0.654, 0.0007], ["Ga", 0.83, 0.1721, 0.0068], ["N", 0.1762, 0.6666, 0.0138], ["N", 0.328, 0.989, 0.0082], ["N", 0.1644, 0.1701, 0.0124], ["N", 0.3428, 0.5002, 0.0097], ["N", 0.508, 0.8345, 0.0111], ["N", 0.486, 0.319, 0.0142], ["N", 0.6725, 0.6672, 0.0143], ["N", 0.8324, 0.0044, 0.0117], ["N", 0.6635, 0.1752, 0.0122], ["N", 0.8311, 0.4936, 0.0158], ["N", 0.9945, 0.8362, 0.0125], ["N", 0.0012, 0.3422, 0.0109], ["Ga", 0.1687, 0.6676, 0.0511], ["Ga", 0.3327, 0.9984, 0.0486], ["Ga", 0.167, 0.1671, 0.0501], ["Ga", 0.3352, 0.5005, 0.0495], ["Ga", 0.5015, 0.8337, 0.0494], ["Ga", 0.4975, 0.3311, 0.0513], ["Ga", 0.6677, 0.6672, 0.0511], ["Ga", 0.8332, 0.9979, 0.0505], ["Ga", 0.6638, 0.1674, 0.0509], ["Ga", 0.8329, 0.4996, 0.0523], ["Ga", 0.9993, 0.8338, 0.0503], ["Ga", 0.0023, 0.3364, 0.0507], ["N", 0.0, 0.5, 0.0629], ["N", 0.1667, 0.8333, 0.0629], ["N", 0.0, 0.0, 0.0629], ["N", 0.1667, 0.3333, 0.0629], ["N", 0.3333, 0.6667, 0.0629], ["N", 0.3333, 0.1667, 0.0629], ["N", 0.5, 0.5, 0.0629], ["N", 0.6667, 0.8333, 0.0629], ["N", 0.5, 0.0, 0.0629], ["N", 0.6667, 0.3333, 0.0629], ["N", 0.8333, 0.6667, 0.0629], ["N", 0.8333, 0.1667, 0.0629], ["Ga", 0.0, 0.5, 0.1009], ["Ga", 0.1667, 0.8333, 0.1009], ["Ga", 0.0, 0.0, 0.1009], ["Ga", 0.1667, 0.3333, 0.1009], ["Ga", 0.3333, 0.6667, 0.1009], ["Ga", 0.3333, 0.1667, 0.1009], ["Ga", 0.5, 0.5, 0.1009], ["Ga", 0.6667, 0.8333, 0.1009], ["Ga", 0.5, 0.0, 0.1009], ["Ga", 0.6667, 0.3333, 0.1009], ["Ga", 0.8333, 0.6667, 0.1009], ["Ga", 0.8333, 0.1667, 0.1009], ["N", 0.1667, 0.6667, 0.1133], ["N", 0.3333, 1.0, 0.1133], ["N", 0.1667, 0.1667, 0.1133], ["N", 0.3333, 0.5, 0.1133], ["N", 0.5, 0.8333, 0.1133], ["N", 0.5, 0.3333, 0.1133], ["N", 0.6667, 0.6667, 0.1133], ["N", 0.8333, 1.0, 0.1133], ["N", 0.6667, 0.1667, 0.1133], ["N", 0.8333, 0.5, 0.1133], ["N", 0.0, 0.8333, 0.1133], ["N", 1.0, 0.3333, 0.1133], ["Ga", 0.1667, 0.6667, 0.1513], ["Ga", 0.3333, 1.0, 0.1513], ["Ga", 0.1667, 0.1667, 0.1513], ["Ga", 0.3333, 0.5, 0.1513], ["Ga", 0.5, 0.8333, 0.1513], ["Ga", 0.5, 0.3333, 0.1513], ["Ga", 0.6667, 0.6667, 0.1513], ["Ga", 0.8333, 1.0, 0.1513], ["Ga", 0.6667, 0.1667, 0.1513], ["Ga", 0.8333, 0.5, 0.1513], ["Ga", 0.0, 0.8333, 0.1513], ["Ga", 1.0, 0.3333, 0.1513], ["N", 0.0, 0.5, 0.1637], ["N", 0.1667, 0.8333, 0.1637], ["N", 0.0, 0.0, 0.1637], ["N", 0.1667, 0.3333, 0.1637], ["N", 0.3333, 0.6667, 0.1637], ["N", 0.3333, 0.1667, 0.1637], ["N", 0.5, 0.5, 0.1637], ["N", 0.6667, 0.8333, 0.1637], ["N", 0.5, 0.0, 0.1637], ["N", 0.6667, 0.3333, 0.1637], ["N", 0.8333, 0.6667, 0.1637], ["N", 0.8333, 0.1667, 0.1637], ["Ga", 0.0, 0.5, 0.2017], ["Ga", 0.1667, 0.8333, 0.2017], ["Ga", 0.0, 0.0, 0.2017], ["Ga", 0.1667, 0.3333, 0.2017], ["Ga", 0.3333, 0.6667, 0.2017], ["Ga", 0.3333, 0.1667, 0.2017], ["Ga", 0.5, 0.5, 0.2017], ["Ga", 0.6667, 0.8333, 0.2017], ["Ga", 0.5, 0.0, 0.2017], ["Ga", 0.6667, 0.3333, 0.2017], ["Ga", 0.8333, 0.6667, 0.2017], ["Ga", 0.8333, 0.1667, 0.2017], ["N", 0.1667, 0.6667, 0.2141], ["N", 0.3333, 1.0, 0.2141], ["N", 0.1667, 0.1667, 0.2141], ["N", 0.3333, 0.5, 0.2141], ["N", 0.5, 0.8333, 0.2141], ["N", 0.5, 0.3333, 0.2141], ["N", 0.6667, 0.6667, 0.2141], ["N", 0.8333, 1.0, 0.2141], ["N", 0.6667, 0.1667, 0.2141], ["N", 0.8333, 0.5, 0.2141], ["N", 0.0, 0.8333, 0.2141], ["N", 1.0, 0.3333, 0.2141], ["H", 0.3333, 1.0, 0.2339], ["H", 0.1667, 0.1667, 0.2339], ["H", 0.3333, 0.5, 0.2339], ["H", 0.5, 0.8333, 0.2339], ["H", 0.6667, 0.6667, 0.2339], ["H", 0.6667, 0.1667, 0.2339], ["H", 0.8333, 0.5, 0.2339], ["H", 0.0, 0.8333, 0.2339], ["H", 1.0, 0.3333, 0.2339], ["O", 0.8432, 0.2072, 0.7459], ["Ba", 0.6116, 0.303, 0.5967], ["Ba", 0.2405, 0.9951, 0.7287], ["Ba", 0.4918, 0.5465, 0.7438], ["O", 0.4081, 0.271, 0.7336], ["Ba", 0.7885, 0.3527, 0.819], ["O", 0.3119, 0.15, 0.9108], ["O", 0.3078, 0.4633, 0.7865], ["O", 0.8496, 0.4992, 0.7678], ["O", 0.5869, 0.1277, 0.8947], ["O", 0.6455, 0.8632, 0.8509], ["O", 0.983, 0.8606, 0.7035], ["O", 0.0796, 0.7482, 0.7604], ["O", 0.4236, 0.1476, 0.6291], ["Nb", 0.921, 0.7021, 0.7817], ["O", 0.6082, 0.0932, 0.8421], ["O", 0.3573, 0.1764, 0.5791], ["O", 0.9519, 0.4759, 0.5805], ["Nb", 0.9581, 0.3322, 0.6005], ["Ba", 0.7387, 0.8337, 0.6874], ["O", 0.8508, 0.1249, 0.6877], ["O", 0.5855, 0.0263, 0.9641], ["O", 0.7948, 0.0658, 0.8889], ["O", 0.9845, 0.9004, 0.7886], ["Ba", 0.6048, 0.2605, 0.7558], ["O", 0.2762, 0.948, 0.8328], ["Ba", 0.8049, 0.0166, 0.9415], ["Ba", 0.9015, 0.9327, 0.8671], ["O", 0.4049, 0.9021, 0.7063], ["O", 0.0115, 0.0151, 0.9137], ["O", 0.6557, 0.4815, 0.9769], ["O", 0.7207, 0.7999, 0.9656], ["Ba", 0.2512, 0.0845, 0.7987], ["O", 0.3778, 0.5069, 0.9242], ["O", 0.9943, 0.6547, 0.9778], ["O", 0.6506, 0.5854, 0.7047], ["Ba", 0.5103, 0.3731, 0.9331], ["Ba", 0.5288, 0.0376, 0.6627], ["O", 0.3138, 0.6739, 0.9633], ["O", 0.943, 0.7316, 0.8766], ["Nb", 0.0759, 0.8897, 0.6697], ["Ba", 0.1257, 0.6862, 0.6143], ["O", 0.5315, 0.2901, 0.803], ["Ba", 0.8651, 0.3248, 0.9019], ["Ba", 0.1159, 0.7011, 0.8508], ["O", 0.4283, 0.9766, 0.7599], ["O", 0.8828, 0.835, 0.5695], ["Ba", 0.8776, 0.5995, 0.7141], ["Nb", 0.1655, 0.0604, 0.9355], ["Ba", 0.0918, 0.2249, 0.6619], ["Nb", 0.5066, 0.8651, 0.6027], ["Nb", 0.2367, 0.5139, 0.9414], ["Nb", 0.2108, 0.4154, 0.8173], ["Ba", 0.5688, 0.5189, 0.8109], ["Ba", 0.0828, 0.5003, 0.7596], ["Ba", 0.4696, 0.3455, 0.686], ["O", 0.7593, 0.4756, 0.9124], ["Ba", 0.4503, 0.8706, 0.8123], ["O", 0.331, 0.6585, 0.733], ["Ba", 0.8663, 0.9542, 0.6086], ["O", 0.5295, 0.8021, 0.7722], ["O", 0.1836, 0.8938, 0.582], ["O", 0.3443, 0.6911, 0.5838], ["O", 0.4536, 0.846, 0.8865], ["O", 0.8613, 0.46, 0.8646], ["O", 0.2339, 0.0583, 0.6799], ["O", 0.5087, 0.0094, 0.5821], ["O", 0.6459, 0.9479, 0.6282], ["O", 0.289, 0.5832, 0.8365], ["O", 0.5402, 0.4844, 0.5814], ["Ba", 0.4053, 0.9415, 0.9283], ["O", 0.2461, 0.2818, 0.832], ["O", 0.0222, 0.0291, 0.9643], ["O", 0.1562, 0.9059, 0.633], ["O", 0.0668, 0.7137, 0.672], ["O", 0.8035, 0.2813, 0.6209], ["O", 0.9367, 0.9181, 0.6546], ["O", 0.6412, 0.9007, 0.7262], ["O", 0.7012, 0.2814, 0.7037], ["O", 0.1571, 0.8929, 0.9397], ["O", 0.3187, 0.1808, 0.963], ["Nb", 0.6188, 0.9992, 0.872], ["O", 0.6064, 0.4735, 0.8586], ["Ba", 0.4708, 0.6271, 0.8773], ["Ba", 0.4306, 0.1765, 0.8606], ["O", 0.9154, 0.6381, 0.8156], ["O", 0.7403, 0.6758, 0.771], ["O", 0.704, 0.6786, 0.8966], ["O", 0.377, 0.798, 0.6315], ["Ba", 0.8802, 0.7262, 0.9379], ["Ba", 0.3408, 0.4651, 0.6105], ["Ba", 0.2493, 0.6231, 0.6829], ["O", 0.6269, 0.8217, 0.5822], ["O", 0.0284, 0.361, 0.808], ["O", 0.0138, 0.4253, 0.7086], ["O", 0.1419, 0.3557, 0.963], ["Ba", 0.7936, 0.9413, 0.7674], ["O", 0.1355, 0.3551, 0.5803], ["Nb", 0.7705, 0.562, 0.88], ["O", 0.122, 0.5186, 0.9171], ["Nb", 0.849, 0.2509, 0.711], ["Nb", 0.2578, 0.059, 0.6089], ["Nb", 0.4633, 0.8515, 0.739], ["O", 0.3189, 0.4399, 0.6684], ["O", 0.0857, 0.4102, 0.6281], ["O", 0.8601, 0.1576, 0.5803], ["O", 0.1568, 0.1452, 0.6165]]}, "structure_after_r2scan": {"lattice_angstrom": [[9.567, 5.524, 0.0], [-9.567, 5.524, 0.0], [0.0, 0.0, 51.504]], "sites_fractional": [["Ga", 0.998, 0.4999, 0.5446], ["Ga", 0.1722, 0.8422, 0.5472], ["Ga", 0.9873, 0.9784, 0.544], ["Ga", 0.1615, 0.3321, 0.5459], ["Ga", 0.3344, 0.6648, 0.5475], ["Ga", 0.3306, 0.1643, 0.5449], ["Ga", 0.5061, 0.4994, 0.5479], ["Ga", 0.6631, 0.8284, 0.5463], ["Ga", 0.4985, 0.998, 0.5461], ["Ga", 0.6681, 0.3378, 0.5358], ["Ga", 0.839, 0.6894, 0.5443], ["Ga", 0.8384, 0.1636, 0.5446], ["N", 0.1677, 0.6686, 0.5347], ["N", 0.3377, 0.002, 0.5325], ["N", 0.1579, 0.1595, 0.5343], ["N", 0.3355, 0.498, 0.5341], ["N", 0.4979, 0.8332, 0.5329], ["N", 0.497, 0.3312, 0.5315], ["N", 0.6633, 0.6655, 0.5321], ["N", 0.8285, 0.995, 0.532], ["N", 0.6688, 0.1672, 0.5335], ["N", 0.8342, 0.5108, 0.533], ["N", 0.013, 0.8325, 0.5293], ["N", 0.9968, 0.3344, 0.5314], ["Ga", 0.1682, 0.6686, 0.4958], ["Ga", 0.3332, 0.9994, 0.4949], ["Ga", 0.1646, 0.1655, 0.4954], ["Ga", 0.3341, 0.5006, 0.4958], ["Ga", 0.4995, 0.8326, 0.4952], ["Ga", 0.4964, 0.3336, 0.4936], ["Ga", 0.6654, 0.6665, 0.4948], ["Ga", 0.8322, 0.9983, 0.4944], ["Ga", 0.6665, 0.1632, 0.4941], ["Ga", 0.8369, 0.5052, 0.4939], ["Ga", 0.0025, 0.8337, 0.4931], ["Ga", 0.0002, 0.3335, 0.4942], ["N", 0.0, 0.5, 0.4819], ["N", 0.1667, 0.8333, 0.4819], ["N", 0.0, 0.0, 0.4819], ["N", 0.1667, 0.3333, 0.4819], ["N", 0.3333, 0.6667, 0.4819], ["N", 0.3333, 0.1667, 0.4819], ["N", 0.5, 0.5, 0.4819], ["N", 0.6667, 0.8333, 0.4819], ["N", 0.5, 0.0, 0.4819], ["N", 0.6667, 0.3333, 0.4819], ["N", 0.8333, 0.6667, 0.4819], ["N", 0.8333, 0.1667, 0.4819], ["Ga", 0.0, 0.5, 0.4439], ["Ga", 0.1667, 0.8333, 0.4439], ["Ga", 0.0, 0.0, 0.4439], ["Ga", 0.1667, 0.3333, 0.4439], ["Ga", 0.3333, 0.6667, 0.4439], ["Ga", 0.3333, 0.1667, 0.4439], ["Ga", 0.5, 0.5, 0.4439], ["Ga", 0.6667, 0.8333, 0.4439], ["Ga", 0.5, 0.0, 0.4439], ["Ga", 0.6667, 0.3333, 0.4439], ["Ga", 0.8333, 0.6667, 0.4439], ["Ga", 0.8333, 0.1667, 0.4439], ["N", 0.1667, 0.6667, 0.4315], ["N", 0.3333, 1.0, 0.4315], ["N", 0.1667, 0.1667, 0.4315], ["N", 0.3333, 0.5, 0.4315], ["N", 0.5, 0.8333, 0.4315], ["N", 0.5, 0.3333, 0.4315], ["N", 0.6667, 0.6667, 0.4315], ["N", 0.8333, 1.0, 0.4315], ["N", 0.6667, 0.1667, 0.4315], ["N", 0.8333, 0.5, 0.4315], ["N", 0.0, 0.8333, 0.4315], ["N", 1.0, 0.3333, 0.4315], ["Ga", 0.1667, 0.6667, 0.3935], ["Ga", 0.3333, 1.0, 0.3935], ["Ga", 0.1667, 0.1667, 0.3935], ["Ga", 0.3333, 0.5, 0.3935], ["Ga", 0.5, 0.8333, 0.3935], ["Ga", 0.5, 0.3333, 0.3935], ["Ga", 0.6667, 0.6667, 0.3935], ["Ga", 0.8333, 1.0, 0.3935], ["Ga", 0.6667, 0.1667, 0.3935], ["Ga", 0.8333, 0.5, 0.3935], ["Ga", 0.0, 0.8333, 0.3935], ["Ga", 1.0, 0.3333, 0.3935], ["N", 0.0, 0.5, 0.3811], ["N", 0.1667, 0.8333, 0.3811], ["N", 0.0, 0.0, 0.3811], ["N", 0.1667, 0.3333, 0.3811], ["N", 0.3333, 0.6667, 0.3811], ["N", 0.3333, 0.1667, 0.3811], ["N", 0.5, 0.5, 0.3811], ["N", 0.6667, 0.8333, 0.3811], ["N", 0.5, 0.0, 0.3811], ["N", 0.6667, 0.3333, 0.3811], ["N", 0.8333, 0.6667, 0.3811], ["N", 0.8333, 0.1667, 0.3811], ["Ga", 0.0, 0.5, 0.3431], ["Ga", 0.1667, 0.8333, 0.3431], ["Ga", 0.0, 0.0, 0.3431], ["Ga", 0.1667, 0.3333, 0.3431], ["Ga", 0.3333, 0.6667, 0.3431], ["Ga", 0.3333, 0.1667, 0.3431], ["Ga", 0.5, 0.5, 0.3431], ["Ga", 0.6667, 0.8333, 0.3431], ["Ga", 0.5, 0.0, 0.3431], ["Ga", 0.6667, 0.3333, 0.3431], ["Ga", 0.8333, 0.6667, 0.3431], ["Ga", 0.8333, 0.1667, 0.3431], ["N", 0.1667, 0.6667, 0.3306], ["N", 0.3333, 1.0, 0.3306], ["N", 0.1667, 0.1667, 0.3306], ["N", 0.3333, 0.5, 0.3306], ["N", 0.5, 0.8333, 0.3306], ["N", 0.5, 0.3333, 0.3306], ["N", 0.6667, 0.6667, 0.3306], ["N", 0.8333, 1.0, 0.3306], ["N", 0.6667, 0.1667, 0.3306], ["N", 0.8333, 0.5, 0.3306], ["N", 0.0, 0.8333, 0.3306], ["N", 1.0, 0.3333, 0.3306], ["H", 0.3333, 1.0, 0.3108], ["H", 0.1667, 0.1667, 0.3108], ["H", 0.3333, 0.5, 0.3108], ["H", 0.5, 0.8333, 0.3108], ["H", 0.6667, 0.6667, 0.3108], ["H", 0.6667, 0.1667, 0.3108], ["H", 0.8333, 0.5, 0.3108], ["H", 0.0, 0.8333, 0.3108], ["H", 1.0, 0.3333, 0.3108], ["Ga", 0.9979, 0.5178, 0.001], ["Ga", 0.1458, 0.8205, 0.9931], ["Ga", 0.9993, 0.0074, 0.0009], ["Ga", 0.1686, 0.3355, 0.9983], ["Ga", 0.3397, 0.6712, 0.9986], ["Ga", 0.3246, 0.1632, 0.9995], ["Ga", 0.5189, 0.4954, 0.9998], ["Ga", 0.6682, 0.8271, 0.9979], ["Ga", 0.5066, 0.0052, 0.9962], ["Ga", 0.6594, 0.346, 0.0016], ["Ga", 0.8393, 0.6565, 0.0018], ["Ga", 0.8308, 0.1732, 0.0074], ["N", 0.1747, 0.672, 0.0116], ["N", 0.3281, 0.9929, 0.0086], ["N", 0.1646, 0.1728, 0.0133], ["N", 0.3438, 0.502, 0.0095], ["N", 0.5056, 0.837, 0.0109], ["N", 0.4871, 0.3219, 0.0147], ["N", 0.6736, 0.6666, 0.0129], ["N", 0.8291, 0.0035, 0.0125], ["N", 0.664, 0.1759, 0.0122], ["N", 0.8282, 0.4917, 0.0162], ["N", 0.9986, 0.839, 0.0118], ["N", 0.0022, 0.3435, 0.0107], ["Ga", 0.1692, 0.6698, 0.0495], ["Ga", 0.3315, 0.9976, 0.048], ["Ga", 0.1675, 0.1681, 0.0505], ["Ga", 0.3358, 0.5008, 0.049], ["Ga", 0.501, 0.8342, 0.0491], ["Ga", 0.4976, 0.3317, 0.0514], ["Ga", 0.6675, 0.6667, 0.0504], ["Ga", 0.8325, 0.9978, 0.0508], ["Ga", 0.663, 0.1675, 0.0507], ["Ga", 0.8326, 0.499, 0.0524], ["Ga", 0.0015, 0.8343, 0.0497], ["Ga", 0.0029, 0.3372, 0.0505], ["N", 0.0, 0.5, 0.0629], ["N", 0.1667, 0.8333, 0.0629], ["N", 0.0, 0.0, 0.0629], ["N", 0.1667, 0.3333, 0.0629], ["N", 0.3333, 0.6667, 0.0629], ["N", 0.3333, 0.1667, 0.0629], ["N", 0.5, 0.5, 0.0629], ["N", 0.6667, 0.8333, 0.0629], ["N", 0.5, 0.0, 0.0629], ["N", 0.6667, 0.3333, 0.0629], ["N", 0.8333, 0.6667, 0.0629], ["N", 0.8333, 0.1667, 0.0629], ["Ga", 0.0, 0.5, 0.1009], ["Ga", 0.1667, 0.8333, 0.1009], ["Ga", 0.0, 0.0, 0.1009], ["Ga", 0.1667, 0.3333, 0.1009], ["Ga", 0.3333, 0.6667, 0.1009], ["Ga", 0.3333, 0.1667, 0.1009], ["Ga", 0.5, 0.5, 0.1009], ["Ga", 0.6667, 0.8333, 0.1009], ["Ga", 0.5, 0.0, 0.1009], ["Ga", 0.6667, 0.3333, 0.1009], ["Ga", 0.8333, 0.6667, 0.1009], ["Ga", 0.8333, 0.1667, 0.1009], ["N", 0.1667, 0.6667, 0.1133], ["N", 0.3333, 1.0, 0.1133], ["N", 0.1667, 0.1667, 0.1133], ["N", 0.3333, 0.5, 0.1133], ["N", 0.5, 0.8333, 0.1133], ["N", 0.5, 0.3333, 0.1133], ["N", 0.6667, 0.6667, 0.1133], ["N", 0.8333, 1.0, 0.1133], ["N", 0.6667, 0.1667, 0.1133], ["N", 0.8333, 0.5, 0.1133], ["N", 0.0, 0.8333, 0.1133], ["N", 1.0, 0.3333, 0.1133], ["Ga", 0.1667, 0.6667, 0.1513], ["Ga", 0.3333, 1.0, 0.1513], ["Ga", 0.1667, 0.1667, 0.1513], ["Ga", 0.3333, 0.5, 0.1513], ["Ga", 0.5, 0.8333, 0.1513], ["Ga", 0.5, 0.3333, 0.1513], ["Ga", 0.6667, 0.6667, 0.1513], ["Ga", 0.8333, 1.0, 0.1513], ["Ga", 0.6667, 0.1667, 0.1513], ["Ga", 0.8333, 0.5, 0.1513], ["Ga", 0.0, 0.8333, 0.1513], ["Ga", 1.0, 0.3333, 0.1513], ["N", 0.0, 0.5, 0.1637], ["N", 0.1667, 0.8333, 0.1637], ["N", 0.0, 0.0, 0.1637], ["N", 0.1667, 0.3333, 0.1637], ["N", 0.3333, 0.6667, 0.1637], ["N", 0.3333, 0.1667, 0.1637], ["N", 0.5, 0.5, 0.1637], ["N", 0.6667, 0.8333, 0.1637], ["N", 0.5, 0.0, 0.1637], ["N", 0.6667, 0.3333, 0.1637], ["N", 0.8333, 0.6667, 0.1637], ["N", 0.8333, 0.1667, 0.1637], ["Ga", 0.0, 0.5, 0.2017], ["Ga", 0.1667, 0.8333, 0.2017], ["Ga", 0.0, 0.0, 0.2017], ["Ga", 0.1667, 0.3333, 0.2017], ["Ga", 0.3333, 0.6667, 0.2017], ["Ga", 0.3333, 0.1667, 0.2017], ["Ga", 0.5, 0.5, 0.2017], ["Ga", 0.6667, 0.8333, 0.2017], ["Ga", 0.5, 0.0, 0.2017], ["Ga", 0.6667, 0.3333, 0.2017], ["Ga", 0.8333, 0.6667, 0.2017], ["Ga", 0.8333, 0.1667, 0.2017], ["N", 0.1667, 0.6667, 0.2141], ["N", 0.3333, 1.0, 0.2141], ["N", 0.1667, 0.1667, 0.2141], ["N", 0.3333, 0.5, 0.2141], ["N", 0.5, 0.8333, 0.2141], ["N", 0.5, 0.3333, 0.2141], ["N", 0.6667, 0.6667, 0.2141], ["N", 0.8333, 1.0, 0.2141], ["N", 0.6667, 0.1667, 0.2141], ["N", 0.8333, 0.5, 0.2141], ["N", 0.0, 0.8333, 0.2141], ["N", 1.0, 0.3333, 0.2141], ["H", 0.3333, 1.0, 0.2339], ["H", 0.1667, 0.1667, 0.2339], ["H", 0.3333, 0.5, 0.2339], ["H", 0.5, 0.8333, 0.2339], ["H", 0.6667, 0.6667, 0.2339], ["H", 0.6667, 0.1667, 0.2339], ["H", 0.8333, 0.5, 0.2339], ["H", 0.0, 0.8333, 0.2339], ["H", 1.0, 0.3333, 0.2339], ["O", 0.8196, 0.1659, 0.7451], ["Ba", 0.6009, 0.2973, 0.5989], ["Ba", 0.1989, 0.9393, 0.7321], ["Ba", 0.4673, 0.5007, 0.7422], ["O", 0.3813, 0.229, 0.7369], ["Ba", 0.7841, 0.3539, 0.8173], ["O", 0.2918, 0.0975, 0.9153], ["O", 0.2828, 0.3913, 0.7866], ["O", 0.8246, 0.4531, 0.7674], ["O", 0.5887, 0.1403, 0.8944], ["O", 0.6674, 0.8855, 0.8523], ["O", 0.9471, 0.8167, 0.7022], ["O", 0.0493, 0.6796, 0.7508], ["O", 0.4086, 0.1488, 0.6304], ["Nb", 0.9061, 0.6671, 0.7736], ["O", 0.6188, 0.1018, 0.8418], ["O", 0.3496, 0.1708, 0.5799], ["O", 0.9542, 0.4739, 0.5799], ["Nb", 0.9556, 0.3262, 0.5998], ["Ba", 0.6989, 0.7845, 0.6813], ["O", 0.8368, 0.0738, 0.6894], ["O", 0.5697, 0.0418, 0.9628], ["O", 0.8118, 0.091, 0.8903], ["O", 0.9966, 0.8734, 0.774], ["Ba", 0.5819, 0.2207, 0.7559], ["O", 0.2923, 0.9526, 0.8265], ["Ba", 0.8019, 0.032, 0.9416], ["Ba", 0.9261, 0.9553, 0.8698], ["O", 0.348, 0.8387, 0.7072], ["O", 0.0037, 0.9786, 0.9188], ["O", 0.6413, 0.4649, 0.9748], ["O", 0.6995, 0.8104, 0.9641], ["Ba", 0.2507, 0.1124, 0.7949], ["O", 0.4106, 0.4919, 0.9266], ["O", 0.9737, 0.6405, 0.9768], ["O", 0.6201, 0.5395, 0.7008], ["Ba", 0.5206, 0.3201, 0.9308], ["Ba", 0.4519, 0.9807, 0.6646], ["O", 0.3312, 0.6716, 0.9619], ["O", 0.9577, 0.745, 0.8662], ["Nb", 0.0516, 0.856, 0.6703], ["Ba", 0.1115, 0.6732, 0.6153], ["O", 0.5172, 0.2893, 0.8046], ["Ba", 0.8968, 0.3545, 0.8995], ["Ba", 0.109, 0.6983, 0.8386], ["O", 0.4124, 0.9361, 0.7593], ["O", 0.8802, 0.8324, 0.5694], ["Ba", 0.8474, 0.5502, 0.7089], ["Nb", 0.1577, 0.0429, 0.9418], ["Ba", 0.0671, 0.1943, 0.6615], ["Nb", 0.494, 0.8494, 0.6026], ["Nb", 0.2677, 0.5088, 0.9408], ["Nb", 0.2126, 0.4037, 0.8183], ["Ba", 0.58, 0.5388, 0.8086], ["Ba", 0.0552, 0.4475, 0.7574], ["Ba", 0.4352, 0.2961, 0.6861], ["O", 0.7778, 0.4957, 0.9093], ["Ba", 0.4741, 0.883, 0.8095], ["O", 0.3054, 0.6067, 0.7337], ["Ba", 0.8508, 0.9436, 0.6084], ["O", 0.5257, 0.7681, 0.7692], ["O", 0.1755, 0.8845, 0.5824], ["O", 0.3382, 0.6795, 0.5833], ["O", 0.481, 0.8577, 0.8888], ["O", 0.8771, 0.4735, 0.8617], ["O", 0.2116, 0.0173, 0.6828], ["O", 0.5008, 0.0002, 0.583], ["O", 0.6258, 0.9183, 0.6294], ["O", 0.3502, 0.5715, 0.8332], ["O", 0.538, 0.4829, 0.5817], ["Ba", 0.3893, 0.9178, 0.9279], ["O", 0.1831, 0.2416, 0.8349], ["O", 0.0144, 0.0449, 0.9665], ["O", 0.1659, 0.9002, 0.6349], ["O", 0.0394, 0.6788, 0.6688], ["O", 0.8009, 0.2822, 0.6194], ["O", 0.9199, 0.884, 0.6525], ["O", 0.6002, 0.8561, 0.7197], ["O", 0.6598, 0.217, 0.7023], ["O", 0.1591, 0.8866, 0.9559], ["O", 0.3124, 0.1893, 0.9645], ["Nb", 0.6352, 0.0157, 0.8731], ["O", 0.6233, 0.4926, 0.8564], ["Ba", 0.4954, 0.6416, 0.8782], ["Ba", 0.4372, 0.173, 0.8549], ["O", 0.8948, 0.631, 0.8093], ["O", 0.7307, 0.6443, 0.7629], ["O", 0.7406, 0.7098, 0.8934], ["O", 0.3586, 0.7732, 0.6309], ["Ba", 0.8379, 0.7107, 0.9395], ["Ba", 0.3299, 0.4464, 0.6119], ["Ba", 0.2158, 0.5769, 0.6839], ["O", 0.62, 0.817, 0.5814], ["O", 0.0564, 0.4217, 0.8114], ["O", 0.9746, 0.3743, 0.7054], ["O", 0.1503, 0.3581, 0.9627], ["Ba", 0.7883, 0.9029, 0.7547], ["O", 0.1344, 0.3507, 0.5799], ["Nb", 0.7907, 0.5816, 0.8762], ["O", 0.168, 0.5187, 0.9139], ["Nb", 0.8151, 0.1982, 0.7097], ["Nb", 0.2456, 0.0467, 0.6093], ["Nb", 0.434, 0.8034, 0.738], ["O", 0.2952, 0.4032, 0.6686], ["O", 0.0774, 0.3919, 0.6282], ["O", 0.8582, 0.1513, 0.5799], ["O", 0.1351, 0.1229, 0.6158]]}, "definitions": "The barrier for holes is the channel's valence edge less the insulator's, and that for electrons is the insulator's conduction edge less the channel's. By our own rule, the glass's valence edge passes over one filled level for every 20 anions, which in oxides usually puts it 0.2 to 0.7 eV under the highest, and with nitrogen can put it further. Its conduction edge passes over up to as many empty levels that are spread over fewer than ten atoms.", "run_times": ["r²SCAN and HSE06 on the channel's crystal (4 atoms): 11 s on 16 vCPUs (Intel Xeon).", "melt, quench and vibrations of the glass with PET-MAD, 6 runs (98 atoms): 2,192 to 2,291 s each on 4 vCPUs (AMD EPYC).", "r²SCAN relaxation of the glass in the DFT code, 6 runs (98 atoms): 448 to 1,599 s each on 16 vCPUs (AMD EPYC, Intel Xeon).", "levels of the glass in the DFT code, once with HSE06 and twice with dielectric-dependent PBE0, 6 runs (98 atoms): 342 to 1,246 s each on 16 vCPUs (AMD EPYC, Intel Xeon).", "melt and quench of the insulator on the channel with PET-MAD, 10 runs (275 atoms): 850 to 1,820 s each on 16 vCPUs (AMD EPYC, Intel Xeon).", "r²SCAN relaxation of the stack in the DFT code, 10 runs (365 atoms): 582 to 1,491 s each on 16 vCPUs (Intel Xeon)."]}